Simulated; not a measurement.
{"formula": "Sc2OCl3", "space_group": "C2/m", "property": "orbital make-up of the electronic states", "method": {"name": "r²SCAN+rVV10, with Löwdin's projections of the states", "program": "our DFT code", "known_error": "In our tests on 61 crystals, our DFT code and VASP agreed within 0.05 eV on a centre and 1 point on a share nine times in ten, but another choice of orbitals often changes a share by 10 to 60% of itself, and typically moves a centre by 0.1 eV, or by 0.3 for an early metal's d and 0.7 for a metal's p."}, "notes": ["Our DFT code projects the states on free atoms' orbitals, made orthogonal by Löwdin's method, and our own script averages over energy, so counts and shares are approximate.", "A shell's centre is the mean energy of the middle 80% of its filled states, over all its element's atoms, and its marks are the means around their 10% and 90% points. Its count includes its share of the bonds, so a formally empty shell has one too.", "What a shell has below the lowest energy that is counted, as in the 2s bands of N, O and F, is left out, so its count can be short.", "Energies are from the valence-band top, and states are counted down to −12 eV. A shell may have gaps between its marks, so its centre is a mean and needn't be a level. Weight in a distant band can pull a mark far out, and the centre too.", "The shares of the highest filled and the lowest empty state are means over any states that are degenerate with them. Those within 0.3 eV can differ, since a flatter band nearby can outweigh that state.", "The rest of the states lies in shells that aren't named, such as most elements' outer s, or in no orbital, as between the atoms. Most metals' empty p shells aren't projected on, so their neighbours' counts and shares take in part of that weight.", "The d shell of Sc is wide enough to take in part of the neighbours' states, so its weight in the filled states can be too high."], "caution": "The crystal's structure or ground state is in some doubt; see the notes after the results.", "values": {"filled_shells": {"Sc 3d": {"electrons_per_atom": 1.4, "centre_eV": -4.38, "lower_mark_eV": -6.9, "upper_mark_eV": -0.1}, "O 2p": {"electrons_per_atom": 4.9, "centre_eV": -6.06, "lower_mark_eV": -7.1, "upper_mark_eV": -4.5}, "Cl 3p": {"electrons_per_atom": 5.4, "centre_eV": -5.23, "lower_mark_eV": -6.7, "upper_mark_eV": -3.9}}, "shares_within_0.3_eV_of_the_valence_band_top_percent": {"Sc 3d": 79, "Cl 3p": 7, "O 2p": 5, "the rest": 9}, "shares_within_0.3_eV_of_the_conduction_band_bottom_percent": {"Sc 3d": 90, "Cl 3p": 3, "O 2p": 2, "the rest": 4}, "shares_of_the_highest_filled_state_percent": {"Sc 3d": 81, "O 2p": 8, "Cl 3p": 3, "the rest": 7}, "shares_of_the_lowest_empty_state_percent": {"Sc 3d": 90, "Cl 3p": 3, "O 2p": 1, "the rest": 6}}, "structure": {"cell": {"a": 15.367, "b": 3.583, "c": 9.934, "beta": 121.83}, "sites": [["Sc", "4i", 0.0784, 0, 0.455], ["Sc", "4i", 0.3665, 0, 0.2139], ["O", "4i", 0.0819, 0, 0.6691], ["Cl", "4i", 0.1663, 0, 0.0143], ["Cl", "4i", 0.2805, 0, 0.3864], ["Cl", "4i", 0.4567, 0, 0.7607]], "relaxed_in": "r²SCAN+rVV10", "starting_structure": "a calculated one from the Alexandria database"}, "ground_state": {"method": "r²SCAN+rVV10", "program": "our DFT code", "energy_above_hull_meV_per_atom": 15, "magnetic_order": "none"}, "notes_on_the_results": {"notes": ["The remaining notes are on the crystal's structure and ground state.", "At its size, the gap in r²SCAN+rVV10 is typically 20 to 40% too narrow, by our tests, and can be under half the real one."]}, "run_times": {"this_property": ["Our DFT code, r²SCAN+rVV10 single point with density of states (12 atoms, 8×8×8 k-mesh, 17×17×17 k-mesh for the density of states): 2.2 min on 16 vCPUs (Intel Xeon)."]}}